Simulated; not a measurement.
{"formula": "EuGe", "space_group": "Cmcm", "property": "Bader charges", "method": {"name": "r²SCAN, with Bader's analysis of the density", "program": "our DFT code", "known_error": "In our tests on over 100 crystals, our DFT code's and VASP's mean charges of an element differed by 0.01 e in the median, and by about 0.3 e at most, in perchlorates, where our DFT code's match a calculation with all the electrons."}, "notes": ["A Bader charge is not an oxidation state: in a salt it's usually smaller, and in an alloy it also counts how the atoms share the space.", "Our own script averages the atoms' charges, and gives any maximum of the density on a bond between two like atoms of a non-metal or metalloid to those atoms.", "Electrons between the atoms, as in an electride, count as an atom's unless the density has a maximum there.", "The remaining notes are on the crystal's structure and ground state.", "r²SCAN puts Eu's filled 4f levels too high, which narrows the gap of a compound of divalent Eu or closes it, and its volume can be 5% too small.", "r²SCAN can choose the wrong magnetic order in a metal."], "structure": {"cell": {"a": 4.619, "b": 11.157, "c": 4.059}, "sites": [["Eu", "4c", 0, 0.1396, 0.25], ["Ge", "4c", 0, 0.4275, 0.25]], "relaxed_in": "r²SCAN", "starting_structure": "a calculated one from the Materials Project"}, "values": {"mean_charges_e": {"Eu": 1.2, "Ge": -1.2}, "mean_basin_volumes_Å3": {"Eu": 22.5, "Ge": 29.8}}, "ground_state": {"method": "r²SCAN", "program": "our DFT code", "energy_above_hull_meV_per_atom": 0, "magnetic_order": "ferromagnetic"}, "run_times": {"this_property": ["Our DFT code, r²SCAN single point with Bader charges (4 atoms, 2,048 k-points, spin-polarised): 57 s on 16 vCPUs (AMD EPYC)."]}}